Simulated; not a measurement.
{"formula": "TiPd8Zn2", "space_group": "Immm", "property": "orbital make-up of the electronic states", "method": {"name": "r²SCAN, with Löwdin's projections of the states", "program": "our DFT code", "known_error": "In our tests on 61 crystals, our DFT code and VASP agreed within 0.05 eV on a centre and 1 point on a share nine times in ten, but another choice of orbitals often changes a share by 10 to 60% of itself, and typically moves a centre by 0.1 eV, or by 0.3 for an early metal's d and 0.7 for a metal's p."}, "notes": ["Our DFT code projects the states on free atoms' orbitals, made orthogonal by Löwdin's method, and our own script averages over energy, so counts and shares are approximate.", "A shell's centre is the mean energy of the middle 80% of its filled states, over all its element's atoms, and its marks are the means around their 10% and 90% points. Its count includes its share of the bonds, so a formally empty shell has one too.", "In our tests against measurement (in arXiv:1505.05245 and arXiv:2007.11150), r²SCAN put the d states of Zn and Cd 1.6 to 3.2 eV too high.", "Energies are from the Fermi level, and states are counted down to −12 eV, or −17 for Ti 3d and Zn 3d. A shell may have gaps between its marks, so its centre is a mean and needn't be a level. Weight in a distant band can pull a mark far out, and the centre too.", "Densities of states are of both spins, and are converged to about 5%, except beside narrow peaks and in dips. Those at the Fermi level are averaged over about 0.1 eV, so beside a steep edge they take in its tail.", "The rest of the states lies in shells that aren't named, such as most elements' outer s, or in no orbital, as between the atoms. Most metals' empty p shells aren't projected on, so their neighbours' counts and shares take in part of that weight."], "structure": {"cell": {"a": 4.033, "b": 6.843, "c": 11.953}, "sites": [["Ti", "2a", 0, 0, 0], ["Pd", "4h", 0, 0.2007, 0.5], ["Pd", "4j", 0.5, 0, 0.1464], ["Pd", "8l", 0, 0.2747, 0.1611], ["Zn", "4i", 0, 0, 0.3124]], "relaxed_in": "r²SCAN", "starting_structure": "a calculated one from the Alexandria database"}, "values": {"filled_shells": {"Ti 3d": {"electrons_per_atom": 2.6, "centre_eV": -2.64, "lower_mark_eV": -4.6, "upper_mark_eV": -0.5}, "Pd 4d": {"electrons_per_atom": 9.4, "centre_eV": -2.73, "lower_mark_eV": -4.7, "upper_mark_eV": -0.9}, "Zn 3d": {"electrons_per_atom": 10.0, "centre_eV": -6.99, "lower_mark_eV": -7.1, "upper_mark_eV": -6.2}}, "states_at_the_fermi_level_per_eV_per_atom": 0.36, "mean_states_per_eV_per_atom_in_ranges_from_the_fermi_level": {"−1.5 to 0 eV": 1.12, "−0.3 to 0 eV": 0.54, "0 to 0.3 eV": 0.33, "0 to 1.5 eV": 0.49}, "shares_at_the_fermi_level_percent": {"Pd 4d": 47, "Ti 3d": 18, "the rest": 34}, "states_at_the_fermi_level_per_eV_per_atom_of_its_element": {"Ti 3d": 0.72, "Pd 4d": 0.23, "Zn 3d": 0.009}}, "ground_state": {"method": "r²SCAN", "program": "our DFT code", "energy_above_hull_meV_per_atom": 69, "magnetic_order": "none"}, "notes_on_the_results": {"notes": ["Within 1.5 eV of the Fermi level the density of states, per eV and atom and averaged over about 0.1 eV, is highest (1.86) at the lower end of that range. Within 1.5 eV of the Fermi level it is lowest (0.33) at +0.15 eV."]}, "run_times": {"this_property": ["Our DFT code, r²SCAN single point with density of states (11 atoms, 9×9×9 k-mesh, 17×17×17 k-mesh for the density of states): 2.1 min on 16 vCPUs (Intel Xeon)."]}}